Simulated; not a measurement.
{"series": "on hydroxylated α-Al₂O₃(0001), with 15.3 bridging OH per nm²: MCl₄ binds at O–H and loses Cl as HCl", "what_changes": "the central atom M", "about": "These values are gathered from the members' own records, and the series may have further members that aren't given here. A pair of members is compared in the methods that have both. The methods disagree on it if two put it in opposite orders, each by more than any stated margin, and it's otherwise too close to tell if one is within that margin. Signs are counted likewise. A percentage is null where the mean size is within the margin. Agreement between methods doesn't show that they're right.", "quantities": [{"quantity": "the barrier from the lowest earlier minimum on the surface to the saddle, in eV"}, {"quantity": "the largest rise on the whole way from the reactants to the products, any desorption included, in eV"}, {"quantity": "the saddle's energy from the gas, in eV", "methods_and_checks": ["Plane-wave PAW DFT on slabs in the DFT code, with no zero-point terms. A learned potential proposed the structures, r²SCAN+rVV10 converged them, and any other method is a single point on those. This sort of step missed our check against measurements. Against 4 measured apparent activation energies, of silanes with silica's OH and of water with Al–CH₃, with zero-point terms added, r²SCAN+rVV10 was off by 0.27 eV on average (31% of their mean size), and too low in 2. On the same structures the error was 0.26 eV (30%) in HSE06-D3(BJ), 0.28 eV (33%) in rev-vdW-DF2, 0.48 eV (56%) in RPBE. Of 5 differences over 0.3 eV between those cases, r²SCAN+rVV10 had the right sign in 3, and was off by 0.45 eV (55%) on average. One reference was measured in supercritical CO₂, and one is our slope through two measured rates. No barrier of a metal precursor, or on a nitride, was checked. As a rough test of energies, one molecule's ligand exchanges in r²SCAN+rVV10 released this share of a whole cycle's measured heat, which includes the film's condensation: 72% for Al₂O₃. RPBE has no dispersion term, so can put a state that dispersion binds, as it does a large adsorbed molecule, far too high. The methods' agreement is therefore also counted without it."], "members": [{"member": "Hf", "note": "Its own record lists a doubt.", "r²SCAN+rVV10": -1.57, "HSE06-D3(BJ)": -1.79, "rev-vdW-DF2": -1.34, "RPBE": 0.35, "ωB97M-V": -1.65}, {"member": "Si", "r²SCAN+rVV10": 0.36, "HSE06-D3(BJ)": 0.2, "rev-vdW-DF2": 0.36, "RPBE": 1.4, "ωB97M-V": 0.31}, {"member": "Ti", "note": "Its own record lists a doubt. Its largest rise ends at a product far above its lowest. Its barrier is out of a deeper well, in which a bond has already changed.", "r²SCAN+rVV10": -0.79, "HSE06-D3(BJ)": -1.05, "rev-vdW-DF2": -0.71, "RPBE": 0.59, "ωB97M-V": -0.76}, {"member": "V", "note": "Its own record lists a doubt.", "r²SCAN+rVV10": -0.54, "HSE06-D3(BJ)": -0.74, "rev-vdW-DF2": -0.36, "RPBE": 1.23}, {"member": "Zr", "note": "Its own record lists a doubt.", "r²SCAN+rVV10": -1.53, "HSE06-D3(BJ)": -1.77, "rev-vdW-DF2": -1.32, "RPBE": 0.43, "ωB97M-V": -1.59}], "agreement": {"margin": 0.03, "all methods but RPBE": {"on_each_member's_sign": {"agree": 5, "disagree": 0}, "on_each_pair's_order": {"agree": 9, "disagree": 0, "too_close_to_tell": 1}}, "all methods": {"on_each_member's_sign": {"agree": 1, "disagree": 4}, "on_each_pair's_order": {"agree": 9, "disagree": 0, "too_close_to_tell": 1}}, "HSE06-D3(BJ) against r²SCAN+rVV10": {"on_each_member's_sign": {"agree": 5, "disagree": 0}, "on_each_pair's_order": {"agree": 9, "disagree": 0, "too_close_to_tell": 1}, "mean_difference": -0.216, "mean_absolute_difference_as_percent_of_the_mean_size": 22.5, "mean_absolute_difference_in_changes_between_members_as_percent_of_their_mean_size": 4.9}, "rev-vdW-DF2 against r²SCAN+rVV10": {"on_each_member's_sign": {"agree": 5, "disagree": 0}, "on_each_pair's_order": {"agree": 9, "disagree": 0, "too_close_to_tell": 1}, "mean_difference": 0.14, "mean_absolute_difference_as_percent_of_the_mean_size": 14.6, "mean_absolute_difference_in_changes_between_members_as_percent_of_their_mean_size": 12.2}, "ωB97M-V against r²SCAN+rVV10": {"on_each_member's_sign": {"agree": 4, "disagree": 0}, "on_each_pair's_order": {"agree": 6, "disagree": 0}, "mean_difference": -0.04, "mean_absolute_difference_as_percent_of_the_mean_size": 5.2, "mean_absolute_difference_in_changes_between_members_as_percent_of_their_mean_size": 5.2}, "RPBE against r²SCAN+rVV10": {"on_each_member's_sign": {"agree": 1, "disagree": 4}, "on_each_pair's_order": {"agree": 10, "disagree": 0}, "mean_difference": 1.61, "mean_absolute_difference_as_percent_of_the_mean_size": 168.5, "mean_absolute_difference_in_changes_between_members_as_percent_of_their_mean_size": 49.1}}}, {"quantity": "the adsorption energy, in eV", "methods_and_checks": ["Plane-wave PAW DFT on slabs in the DFT code, with no zero-point terms. A learned potential proposed the structures, r²SCAN+rVV10 converged them, and any other method is a single point on those. This sort of step missed our check against measurements. Against 4 measured apparent activation energies, of silanes with silica's OH and of water with Al–CH₃, with zero-point terms added, r²SCAN+rVV10 was off by 0.27 eV on average (31% of their mean size), and too low in 2. On the same structures the error was 0.26 eV (30%) in HSE06-D3(BJ), 0.28 eV (33%) in rev-vdW-DF2, 0.48 eV (56%) in RPBE. Of 5 differences over 0.3 eV between those cases, r²SCAN+rVV10 had the right sign in 3, and was off by 0.45 eV (55%) on average. One reference was measured in supercritical CO₂, and one is our slope through two measured rates. No barrier of a metal precursor, or on a nitride, was checked. As a rough test of energies, one molecule's ligand exchanges in r²SCAN+rVV10 released this share of a whole cycle's measured heat, which includes the film's condensation: 72% for Al₂O₃. RPBE has no dispersion term, so can put a state that dispersion binds, as it does a large adsorbed molecule, far too high. The methods' agreement is therefore also counted without it."], "members": [{"member": "Hf", "note": "Its own record lists a doubt.", "r²SCAN+rVV10": -2.66, "HSE06-D3(BJ)": -2.94, "rev-vdW-DF2": -2.35, "RPBE": -0.6, "ωB97M-V": -2.85}, {"member": "Si", "r²SCAN+rVV10": -0.45, "HSE06-D3(BJ)": -0.57, "rev-vdW-DF2": -0.4, "RPBE": 0.21, "ωB97M-V": -0.49}, {"member": "Ti", "note": "Its own record lists a doubt. Its largest rise ends at a product far above its lowest. Its barrier is out of a deeper well, in which a bond has already changed.", "r²SCAN+rVV10": -1.3, "HSE06-D3(BJ)": -1.55, "rev-vdW-DF2": -1.08, "RPBE": 0.63, "ωB97M-V": -1.33}, {"member": "V", "note": "Its own record lists a doubt. In its adsorbed state a bond of the surface's own has already changed.", "r²SCAN+rVV10": -1.78, "HSE06-D3(BJ)": -2.07, "rev-vdW-DF2": -1.62, "RPBE": -0.28}, {"member": "Zr", "note": "Its own record lists a doubt.", "r²SCAN+rVV10": -2.69, "HSE06-D3(BJ)": -2.97, "rev-vdW-DF2": -2.4, "RPBE": -0.63, "ωB97M-V": -2.87}], "agreement": {"margin": 0.03, "all methods but RPBE": {"on_each_member's_sign": {"agree": 5, "disagree": 0}, "on_each_pair's_order": {"agree": 9, "disagree": 0, "too_close_to_tell": 1}}, "all methods": {"on_each_member's_sign": {"agree": 3, "disagree": 2}, "on_each_pair's_order": {"agree": 8, "disagree": 1, "too_close_to_tell": 1}}, "HSE06-D3(BJ) against r²SCAN+rVV10": {"on_each_member's_sign": {"agree": 5, "disagree": 0}, "on_each_pair's_order": {"agree": 9, "disagree": 0, "too_close_to_tell": 1}, "mean_difference": -0.244, "mean_absolute_difference_as_percent_of_the_mean_size": 13.7, "mean_absolute_difference_in_changes_between_members_as_percent_of_their_mean_size": 6.3}, "rev-vdW-DF2 against r²SCAN+rVV10": {"on_each_member's_sign": {"agree": 5, "disagree": 0}, "on_each_pair's_order": {"agree": 9, "disagree": 0, "too_close_to_tell": 1}, "mean_difference": 0.206, "mean_absolute_difference_as_percent_of_the_mean_size": 11.6, "mean_absolute_difference_in_changes_between_members_as_percent_of_their_mean_size": 11.1}, "ωB97M-V against r²SCAN+rVV10": {"on_each_member's_sign": {"agree": 4, "disagree": 0}, "on_each_pair's_order": {"agree": 5, "disagree": 0, "too_close_to_tell": 1}, "mean_difference": -0.11, "mean_absolute_difference_as_percent_of_the_mean_size": 6.2, "mean_absolute_difference_in_changes_between_members_as_percent_of_their_mean_size": 7.7}, "RPBE against r²SCAN+rVV10": {"on_each_member's_sign": {"agree": 3, "disagree": 2}, "on_each_pair's_order": {"agree": 8, "disagree": 1, "too_close_to_tell": 1}, "mean_difference": 1.64, "mean_absolute_difference_as_percent_of_the_mean_size": 92.5, "mean_absolute_difference_in_changes_between_members_as_percent_of_their_mean_size": 57.5}}}, {"quantity": "the reaction energy, in eV", "methods_and_checks": ["Plane-wave PAW DFT on slabs in the DFT code, with no zero-point terms. A learned potential proposed the structures, r²SCAN+rVV10 converged them, and any other method is a single point on those. This sort of step missed our check against measurements. Against 4 measured apparent activation energies, of silanes with silica's OH and of water with Al–CH₃, with zero-point terms added, r²SCAN+rVV10 was off by 0.27 eV on average (31% of their mean size), and too low in 2. On the same structures the error was 0.26 eV (30%) in HSE06-D3(BJ), 0.28 eV (33%) in rev-vdW-DF2, 0.48 eV (56%) in RPBE. Of 5 differences over 0.3 eV between those cases, r²SCAN+rVV10 had the right sign in 3, and was off by 0.45 eV (55%) on average. One reference was measured in supercritical CO₂, and one is our slope through two measured rates. No barrier of a metal precursor, or on a nitride, was checked. As a rough test of energies, one molecule's ligand exchanges in r²SCAN+rVV10 released this share of a whole cycle's measured heat, which includes the film's condensation: 72% for Al₂O₃. RPBE has no dispersion term, so can put a state that dispersion binds, as it does a large adsorbed molecule, far too high. The methods' agreement is therefore also counted without it."], "members": [{"member": "Hf", "note": "Its own record lists a doubt.", "r²SCAN+rVV10": -1.88, "HSE06-D3(BJ)": -2.15, "rev-vdW-DF2": -1.69, "RPBE": -0.61, "ωB97M-V": -2.07}, {"member": "Si", "r²SCAN+rVV10": -0.5, "HSE06-D3(BJ)": -0.67, "rev-vdW-DF2": -0.45, "RPBE": 0.33, "ωB97M-V": -0.59}, {"member": "Ti", "note": "Its own record lists a doubt. Its largest rise ends at a product far above its lowest. Its barrier is out of a deeper well, in which a bond has already changed.", "r²SCAN+rVV10": -1.33, "HSE06-D3(BJ)": -1.62, "rev-vdW-DF2": -1.17, "RPBE": -0.14, "ωB97M-V": -1.46}, {"member": "V", "note": "Its own record lists a doubt.", "r²SCAN+rVV10": -1.43, "HSE06-D3(BJ)": -1.69, "rev-vdW-DF2": -1.24, "RPBE": -0.23}, {"member": "Zr", "note": "Its own record lists a doubt.", "r²SCAN+rVV10": -1.8, "HSE06-D3(BJ)": -2.11, "rev-vdW-DF2": -1.64, "RPBE": -0.56, "ωB97M-V": -2.01}], "agreement": {"margin": 0.03, "all methods but RPBE": {"on_each_member's_sign": {"agree": 5, "disagree": 0}, "on_each_pair's_order": {"agree": 10, "disagree": 0}}, "all methods": {"on_each_member's_sign": {"agree": 4, "disagree": 1}, "on_each_pair's_order": {"agree": 10, "disagree": 0}}, "HSE06-D3(BJ) against r²SCAN+rVV10": {"on_each_member's_sign": {"agree": 5, "disagree": 0}, "on_each_pair's_order": {"agree": 10, "disagree": 0}, "mean_difference": -0.26, "mean_absolute_difference_as_percent_of_the_mean_size": 18.7, "mean_absolute_difference_in_changes_between_members_as_percent_of_their_mean_size": 9.6}, "rev-vdW-DF2 against r²SCAN+rVV10": {"on_each_member's_sign": {"agree": 5, "disagree": 0}, "on_each_pair's_order": {"agree": 10, "disagree": 0}, "mean_difference": 0.15, "mean_absolute_difference_as_percent_of_the_mean_size": 10.8, "mean_absolute_difference_in_changes_between_members_as_percent_of_their_mean_size": 9.6}, "ωB97M-V against r²SCAN+rVV10": {"on_each_member's_sign": {"agree": 4, "disagree": 0}, "on_each_pair's_order": {"agree": 6, "disagree": 0}, "mean_difference": -0.155, "mean_absolute_difference_as_percent_of_the_mean_size": 11.3, "mean_absolute_difference_in_changes_between_members_as_percent_of_their_mean_size": 9.1}, "RPBE against r²SCAN+rVV10": {"on_each_member's_sign": {"agree": 4, "disagree": 1}, "on_each_pair's_order": {"agree": 10, "disagree": 0}, "mean_difference": 1.15, "mean_absolute_difference_as_percent_of_the_mean_size": 82.6, "mean_absolute_difference_in_changes_between_members_as_percent_of_their_mean_size": 28.8}}}]}